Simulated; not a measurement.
{"formula": "Cr(SH)S", "space_group": "Pnma", "property": "refractive index and optical absorption", "method": {"name": "r²SCAN by independent particles, moved to HSE06's gap, without excitons, local fields, phonons or spin–orbit coupling", "program": "dft", "known_error": "We have no test on magnets, and in our tests on 54 other crystals with direct gaps over 1.2 eV, it missed the refractive index measured below the gap by 3% on average."}, "notes": ["In a magnet one shift for all transitions is crude, and those within an ion's own shell, which colour many such crystals, are missing.", "HSE06 can open a false gap in a magnetic chalcogenide, pnictide or intermetallic compound of V, Cr, Fe, Co or Ni that is really a metal, or make a real gap far too wide: in one of our tests three times the measured one.", "The onsets share the error of HSE06's gap. In our tests on 44 magnetic insulators of 3d metals, HSE06 missed the measured gap, mostly an edge of absorption, by 0.7 eV on average, and was usually too wide.", "The remaining notes are on the crystal's structure and ground state.", "r²SCAN can choose the wrong magnetic order, or give one to a crystal that really has none."], "caution": "Some of these results are doubtful; see the notes after them.", "values": {"refractive_index_at_long_wavelengths": 2.8, "electronic_permittivity": 7.82, "refractive_index_at_589_nm": 3.35, "refractive_index_at_589_nm_by_polarisation": {"along a": 3.37, "along b": 3.4, "along c": 3.29}, "birefringence_at_long_wavelengths": 0.111, "birefringence_at_589_nm": 0.113, "abbe_number": null, "onset_of_direct_absorption_at_1_per_μm_eV": 1.92, "onset_above_band_gap_eV": 0.09, "onset_of_direct_absorption_at_10_per_μm_eV": 2.44, "direct_absorption_at_589_nm_per_μm": 2.8, "efficiency_of_an_ideal_solar_cell_0.5_μm_thick_by_direct_absorption_percent": 23.4}, "structure": {"cell": {"a": 11.987, "b": 3.542, "c": 5.71}, "sites": [["Cr", "4c", 0.1237, 0.25, 0.0021], ["H", "4c", 0.3736, 0.25, 0.9296], ["S", "4c", 0.2956, 0.25, 0.7547], ["S", "4c", 0.4559, 0.25, 0.282]], "relaxed_in": "r²SCAN", "starting_structure": "a guess, made by putting other elements into another crystal's structure, and relaxing or resizing it with learned potentials"}, "ground_state": {"method": "r²SCAN", "program": "dft", "energy_above_hull_meV_per_atom": 0, "magnetic_order": "ferromagnetic"}, "notes_on_the_results": {"notes": ["Every transition is moved up by 0.56 eV, which makes the least direct gap 1.83 eV, as in HSE06. That is also its band gap.", "The transition across r²SCAN's least direct gap, at Γ, is allowed: its Kane energy 2|p|²/m is 1.12 eV, as a mean over polarisations (3.4 along a, 0.00 along b and 0.00 along c).", "Some polarisation reaches 1 per μm at 1.84 eV, and at 2.08 eV all of them do, a spread of 0.24 eV. By axis, it is first reached at 1.84 eV along a, 2.08 eV along b and 2.04 eV along c.", "Up to 9 eV, the mean ε₂, smoothed by 0.1 eV, has peaks of 8.2 at 3.6 eV, 8.1 at 4.3 eV and 4.2 at 8.1 eV.", "Light of 589 nm lies above the direct gap, so the index there is the real part of a complex one, which we haven't tested and which can change fast with the wavelength. The mean index rises by 0.4604 from 656 to 486 nm, for an Abbe number of 5.1, which doesn't count, since the crystal absorbs at or near those wavelengths.", "Sunlight (AM1.5G) offers 18.8 mA/cm² above the band gap of 1.83 eV, of which a film 500 nm thick on a mirror, with no reflection at its front, absorbs 16.6. With only the radiative loss of a perfect absorber with that gap, a film's efficiency would be 23.4%.", "The remaining notes are on the crystal's structure and ground state.", "The gap depends on the magnetic order: on the k-points of the final runs in r²SCAN, an order with opposed spins at +1.1 meV per Cr has a gap about 0.5 eV wider than the given order's.", "Without a U, the gap in r²SCAN of a compound with moments on an open d shell can be several times too narrow."]}, "run_times": {"this_property": ["HSE06 single point with band energies (16 atoms, 30 k-points, bands at 8 k-points, spin-polarised): 48 s on 16 vCPUs (Intel Xeon).", "r²SCAN single point with independent-particle optics (16 atoms, 192 k-points, 96-point k-mesh for the optics, 131 bands, k·p interpolation between the k-points, spin-polarised): 85 s on 16 vCPUs (Intel Xeon).", "r²SCAN single point with independent-particle optics (16 atoms, 192 k-points, 1 k-point for the optics, 42 empty bands, spin-polarised): 37 s on 16 vCPUs (Intel Xeon).", "Together these used 45 vCPU-minutes."]}}